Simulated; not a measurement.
{"formula": "UAsSe4", "space_group": "P2/m", "property": "effective masses", "method": {"name": "r²SCAN+rVV10 without spin–orbit coupling or phonons, as the bare bands' conductivity masses, averaged over each edge's carriers at 300 K", "program": "The DFT code and BoltzTraP2 26.3.1"}, "notes": ["The layers lie in the bc plane.", "A carrier's mass is the harmonic mean over directions.", "The distance to the next band is the least at one k-point, among the states within 0.1 eV of the edge.", "The moments are held in their order, which a real crystal may have lost at 300 K. Another order, even of nearly the same energy, can halve or double a heavy mass.", "Values are capped at 50 mₑ. A heavier mass is only rough, and the interpolation's noise can make it far too light.", "In reality an actinide's 5f bands are much changed by spin–orbit coupling and by correlation, which are left out, so the figures for any edge that is made of them are only a rough guide.", "The remaining notes are on the crystal's structure and ground state.", "A partly filled 5f shell has several states in r²SCAN, and a calculation can end in one that is up to 0.1 eV per atom above the lowest, with another gap and another ranking of the magnetic orders.", "The ground state's moments on uranium are the spins alone, without the orbital moments that spin–orbit coupling brings. The real moments on uranium, and their order, may be quite different, or they may vanish.", "r²SCAN puts the filled 5f levels of uranium too high and the empty ones too low, so the real gap may be much wider than r²SCAN's.", "r²SCAN+rVV10 can choose the wrong magnetic order, or give one to a crystal that really has none."], "caution": "Some of these results are doubtful; see the notes after them.", "structure": {"cell": {"a": 6.076, "b": 3.993, "c": 6.81, "beta": 89.64}, "sites": [["U", "1a", 0, 0, 0], ["As", "1f", 0, 0.5, 0.5], ["Se", "2m", 0.2425, 0, 0.6641], ["Se", "2n", 0.2516, 0.5, 0.1713]], "relaxed_in": "r²SCAN+rVV10", "starting_structure": "a calculated one from the Alexandria database"}, "values": {"electron_mass_mₑ": 4.6, "electron_masses_by_direction_mₑ": {"along b": 3.1, "at 3° from c": 3.2, "at 3° from the normal to the bc plane": "over 50"}, "electron_mass_within_layers_mₑ": 3.2, "electron_density_of_states_mass_mₑ": 6.4, "effective_density_of_conduction_states_at_300_K_per_cm3": 4e+20, "distance_to_the_next_conduction_band_of_its_spin_eV": 0.09, "hole_mass_mₑ": 0.98, "hole_masses_by_direction_mₑ": {"at 10° from the normal to the ab plane": 0.41, "at 10° from a": 3.0, "along b": 3.3}, "hole_mass_within_layers_mₑ": 0.75, "hole_density_of_states_mass_mₑ": 2.4, "effective_density_of_valence_states_at_300_K_per_cm3": 9.1e+19, "distance_to_the_next_valence_band_of_its_spin_eV": 0.07}, "ground_state": {"method": "r²SCAN+rVV10", "program": "dft", "energy_above_hull_meV_per_atom": 104, "magnetic_order": "antiferromagnetic"}, "notes_on_the_results": {"notes": ["Electrons: 3.13 mₑ along b, 3.19 at 3° from c and 71 at 3° from the normal to the bc plane, with a harmonic mean of 4.64. Within the layers the mass runs from 3.13 mₑ along b to 3.20 along c, with a harmonic mean of 3.17. Their density-of-states mass, with all bands and valleys, is 6.36 mₑ. At the edge's own wavevector, the next band of its spin lies 0.42 eV higher. Among the states within 0.1 eV of the edge, that vertical distance falls to about 0.09 eV.", "The gap of these bands, 0.88 eV, is well under HSE06's, 1.48, so their edges may be other states than the real ones, or have other shapes.", "The magnetic cell is twice as large as the crystal's primitive cell. That folds the bands, so the next band can be the same one, brought from another wavevector."], "on_the_method": {"known_error": "We have no test on magnets or on bands as narrow as its electrons', whose masses depend strongly on the functional, and whose real carriers often hop as small polarons."}}, "run_times": {"this_property": ["r²SCAN+rVV10 single point with band energies, 7 runs (12 atoms, 120 k-points, spin-polarised): from 20 s (bands at 1 k-point) to 1.7 min (bands at 267 k-points) on 16 vCPUs, summing to 6.6 min.", "BoltzTraP2, band interpolation and Boltzmann transport (12 atoms, 14 bands, 832 irreducible k-points): 40 s on 4 vCPUs (AMD EPYC).", "Together these used 1.8 vCPU-hours."]}}